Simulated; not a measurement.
{"material": "amorphous Si₂Ta₂O₉ on 4H-SiC", "family": "amorphous insulators on GaN and silicon carbide", "design": {"channel": "4H-SiC", "host": "Ta", "guest": "Si", "share": 0.5, "nitrogen": 0}, "what": "one cell of amorphous Si₂Ta₂O₉", "formula": "Ta16O72Si16", "method": "Quenched from the melt with the learned potential PET-MAD, which also gave the vibrations, and relaxed with its cell in r²SCAN (our DFT code). The gap with vibrations is from one snapshot, so its difference from the gap at rest is noisy. A gap is at Γ. It passes over one filled level for every 20 anions, and up to as many empty ones that are spread over fewer than ten atoms. The optical permittivity is from r²SCAN in VASP.", "check_against_measurements": {"summary": "Barriers for holes were compared with 18 photoemission values from three groups, mostly of simple oxides on GaN. A change of insulator within one group's values was 0.63 eV off, against 1.03 eV for predicting no change, but among the metal oxides alone it was hardly better than predicting no change. Barriers for electrons failed the same check (1.6 eV off, no better than no change), and oxynitrides, the interface's own dipole and the other properties are unchecked.", "properties": {"barrier for holes": {"bar": "missed, with an error in a change of 0.63 eV, where 0.5 was allowed and predicting no change gives 1.03", "least_change_taken_as_resolved": "0.65 eV"}}, "failed": {"barrier for electrons": "an error in a change of 1.63 eV, against a bar of 0.50 and 1.60 for predicting no change"}}, "known_limit": "Against 12 measured cases on GaN and SiC, ten of this method's conduction edges were within about 0.8 eV, as often high as low. MgO's was about 3 eV too low, and that of an oxide of Al and Ti 1.5 eV too high. So a change in the barrier for electrons between insulators was no better than predicting none.", "caveats": ["By our own rule, a cell is partly crystallised if its cations' strongest Bragg peak is over half a perfect crystal's. Glassy ones have 0.15 to 0.4 of it, and some lie between.", "The hybrid's gaps of these glasses can miss those of real films by about 2 eV either way. Silica's is 9.9 eV against a measured 8.9 (Afanas'ev and Stesmans, 2000), and MgO's barriers on GaN are 2.3 eV for holes and 0.1 for electrons, against a measured 1.2 and 2.8 (Supardan and colleagues, 2019)."], "quench_ps": 13.8, "partly_crystallised": false, "density_g_cm3": 4.215, "optical_permittivity_zz": 2.763, "gap_ev": {"r2scan": 4.291, "hse06": 5.408, "dielectric_dependent_pbe0": 7.269, "dielectric_dependent_pbe0_with_vibrations": 7.24}, "cations": {"Si": {"anions_around": 4.0, "median_bond_angstrom": 1.622}, "Ta": {"anions_around": 5.188, "median_bond_angstrom": 1.925}}, "largest_force_left_ev_angstrom": 0.05, "structure_from_learned_potential": {"lattice_angstrom": [[12.04, 0.0, 0.0], [0.0, 12.04, 0.0], [0.0, 0.0, 12.04]], "sites_fractional": [["Si", 0.3513, 0.0779, 0.3535], ["O", 0.907, 0.1221, 0.7153], ["O", 0.8243, 0.4119, 0.6436], ["Si", 0.8048, 0.291, 0.9966], ["O", 0.4008, 0.1969, 0.3182], ["O", 0.8734, 0.3687, 0.9029], ["O", 0.4007, 0.0508, 0.0519], ["O", 0.6473, 0.2662, 0.7525], ["O", 0.4851, 0.6591, 0.421], ["O", 0.0006, 0.7577, 0.9404], ["O", 0.2958, 0.022, 0.2429], ["O", 0.9716, 0.0743, 0.9242], ["O", 0.2371, 0.8039, 0.7664], ["O", 0.6045, 0.6834, 0.793], ["Ta", 0.8309, 0.0616, 0.8422], ["Si", 0.0188, 0.8477, 0.5025], ["O", 0.09, 0.2941, 0.9029], ["O", 0.1326, 0.8046, 0.5609], ["Si", 0.2972, 0.7649, 0.8791], ["Ta", 0.6226, 0.7068, 0.3556], ["O", 0.8666, 0.1958, 0.3147], ["Si", 0.5424, 0.8011, 0.1048], ["Ta", 0.1147, 0.127, 0.9531], ["O", 0.1055, 0.4651, 0.5001], ["O", 0.3507, 0.8758, 0.9409], ["O", 0.2104, 0.7076, 0.9654], ["O", 0.6438, 0.5517, 0.332], ["Ta", 0.1192, 0.725, 0.2729], ["O", 0.5201, 0.1145, 0.9016], ["O", 0.776, 0.7185, 0.3952], ["O", 0.0611, 0.5443, 0.9498], ["O", 0.601, 0.4131, 0.504], ["Ta", 0.2895, 0.9339, 0.1172], ["Si", 0.1532, 0.1764, 0.4406], ["O", 0.1834, 0.9999, 0.0176], ["O", 0.2681, 0.1994, 0.9541], ["O", 0.3955, 0.6786, 0.8526], ["O", 0.7435, 0.2372, 0.5187], ["Ta", 0.9942, 0.2406, 0.2227], ["Si", 0.814, 0.2742, 0.4091], ["O", 0.2639, 0.6521, 0.6146], ["Si", 0.6154, 0.9504, 0.7023], ["Ta", 0.6868, 0.3506, 0.6248], ["Ta", 0.4901, 0.9684, 0.9394], ["O", 0.4399, 0.2787, 0.1213], ["O", 0.2541, 0.0859, 0.4453], ["Si", 0.8295, 0.6869, 0.5131], ["O", 0.3984, 0.8262, 0.5281], ["O", 0.5349, 0.5188, 0.9185], ["Ta", 0.0151, 0.4169, 0.8679], ["Ta", 0.9474, 0.7939, 0.8003], ["Si", 0.7052, 0.7153, 0.7132], ["Ta", 0.9681, 0.4477, 0.5621], ["O", 0.3047, 0.3893, 0.2521], ["O", 0.5196, 0.3773, 0.2997], ["O", 0.4525, 0.3178, 0.8801], ["O", 0.0791, 0.1548, 0.3308], ["O", 0.5936, 0.8451, 0.4308], ["O", 0.9097, 0.5799, 0.5057], ["O", 0.2107, 0.2963, 0.4292], ["O", 0.3054, 0.5315, 0.4275], ["O", 0.1371, 0.0975, 0.7846], ["O", 0.2539, 0.7426, 0.3601], ["O", 0.6909, 0.8434, 0.6768], ["O", 0.8424, 0.9075, 0.8614], ["O", 0.6207, 0.4659, 0.7253], ["O", 0.6838, 0.3515, 0.9827], ["Ta", 0.0427, 0.0641, 0.6657], ["O", 0.7784, 0.1664, 0.9472], ["O", 0.6142, 0.7583, 0.2085], ["O", 0.42, 0.8384, 0.145], ["O", 0.8237, 0.6986, 0.7766], ["O", 0.5947, 0.9123, 0.0405], ["O", 0.5433, 0.7112, 0.007], ["O", 0.0254, 0.804, 0.372], ["O", 0.0278, 0.4355, 0.7161], ["O", 0.0174, 0.9154, 0.7321], ["O", 0.0147, 0.9781, 0.5254], ["O", 0.0586, 0.676, 0.1297], ["O", 0.8763, 0.29, 0.1081], ["O", 0.449, 0.0008, 0.3995], ["O", 0.0725, 0.1792, 0.0993], ["Si", 0.4142, 0.3127, 0.2515], ["Ta", 0.5923, 0.3832, 0.8555], ["O", 0.5465, 0.9852, 0.5933], ["O", 0.5248, 0.913, 0.7976], ["O", 0.9243, 0.3378, 0.462], ["O", 0.7249, 0.6547, 0.5939], ["Si", 0.494, 0.9131, 0.4906], ["O", 0.1232, 0.5763, 0.308], ["Si", 0.622, 0.4253, 0.3706], ["Si", 0.172, 0.7347, 0.6689], ["Ta", 0.3388, 0.6815, 0.4741], ["Si", 0.5205, 0.647, 0.8911], ["O", 0.908, 0.7882, 0.5577], ["O", 0.0929, 0.1729, 0.5619], ["O", 0.1907, 0.8322, 0.176], ["O", 0.7359, 0.3605, 0.3415], ["Si", 0.0848, 0.6699, 0.9997], ["O", 0.0576, 0.6927, 0.7293], ["O", 0.6957, 0.0421, 0.7569], ["Ta", 0.1957, 0.4383, 0.3614], ["Ta", 0.4128, 0.2075, 0.9866], ["O", 0.0652, 0.3682, 0.2623]]}, "structure_after_r2scan": {"lattice_angstrom": [[12.239, -0.117, -0.099], [-0.117, 12.291, -0.121], [-0.099, -0.121, 11.78]], "sites_fractional": [["Si", 0.3477, 0.0821, 0.3598], ["O", 0.9055, 0.1107, 0.7095], ["O", 0.8265, 0.4183, 0.6424], ["Si", 0.8115, 0.2948, 0.99], ["O", 0.3997, 0.198, 0.3254], ["O", 0.8816, 0.3662, 0.895], ["O", 0.3983, 0.0491, 0.054], ["O", 0.6508, 0.2707, 0.754], ["O", 0.4878, 0.6553, 0.4433], ["O", 0.01, 0.7576, 0.9367], ["O", 0.2927, 0.0241, 0.2461], ["O", 0.9751, 0.0792, 0.9233], ["O", 0.2366, 0.8033, 0.7666], ["O", 0.6073, 0.6803, 0.7963], ["Ta", 0.8352, 0.0596, 0.8427], ["Si", 0.0207, 0.8428, 0.4988], ["O", 0.0965, 0.2928, 0.9019], ["O", 0.1334, 0.8036, 0.5581], ["Si", 0.3008, 0.7628, 0.8775], ["Ta", 0.6173, 0.7051, 0.3672], ["O", 0.8634, 0.2016, 0.3081], ["Si", 0.5334, 0.7996, 0.1125], ["Ta", 0.1191, 0.1294, 0.9517], ["O", 0.0989, 0.4748, 0.4929], ["O", 0.3506, 0.8735, 0.9437], ["O", 0.2163, 0.7024, 0.9624], ["O", 0.6395, 0.5522, 0.3401], ["Ta", 0.1251, 0.7203, 0.2697], ["O", 0.5257, 0.1076, 0.9109], ["O", 0.7714, 0.7248, 0.3943], ["O", 0.0652, 0.5446, 0.9398], ["O", 0.6022, 0.4102, 0.5061], ["Ta", 0.2861, 0.9348, 0.1176], ["Si", 0.1513, 0.1839, 0.4438], ["O", 0.1832, 0.0035, 0.0177], ["O", 0.2741, 0.1922, 0.9442], ["O", 0.3973, 0.6802, 0.8454], ["O", 0.7461, 0.2431, 0.5143], ["Ta", 0.9947, 0.2442, 0.2209], ["Si", 0.81, 0.2808, 0.401], ["O", 0.2588, 0.6521, 0.6148], ["Si", 0.6141, 0.9457, 0.7092], ["Ta", 0.6916, 0.352, 0.6255], ["Ta", 0.4912, 0.9652, 0.9496], ["O", 0.4371, 0.273, 0.1238], ["O", 0.2507, 0.0972, 0.4495], ["Si", 0.8281, 0.6893, 0.5115], ["O", 0.392, 0.8277, 0.5302], ["O", 0.5305, 0.5195, 0.9172], ["Ta", 0.0229, 0.4118, 0.8634], ["Ta", 0.95, 0.7962, 0.7976], ["Si", 0.7044, 0.7167, 0.7153], ["Ta", 0.9651, 0.4555, 0.5575], ["O", 0.3012, 0.3804, 0.2543], ["O", 0.5139, 0.3794, 0.3011], ["O", 0.4621, 0.3108, 0.882], ["O", 0.0761, 0.1614, 0.3316], ["O", 0.5818, 0.8462, 0.4295], ["O", 0.9035, 0.5839, 0.5028], ["O", 0.2047, 0.3042, 0.4396], ["O", 0.3057, 0.5316, 0.4281], ["O", 0.1353, 0.0949, 0.7818], ["O", 0.2609, 0.7363, 0.3565], ["O", 0.6862, 0.841, 0.6801], ["O", 0.8504, 0.9087, 0.8626], ["O", 0.6271, 0.4661, 0.7279], ["O", 0.6945, 0.3577, 0.9815], ["Ta", 0.0408, 0.0597, 0.6603], ["O", 0.7842, 0.1711, 0.9426], ["O", 0.5986, 0.7483, 0.2168], ["O", 0.4149, 0.842, 0.15], ["O", 0.8237, 0.7041, 0.776], ["O", 0.5917, 0.9086, 0.0545], ["O", 0.5346, 0.7121, 0.0096], ["O", 0.0269, 0.7931, 0.3677], ["O", 0.0313, 0.4282, 0.7088], ["O", 0.0209, 0.913, 0.7281], ["O", 0.0187, 0.9721, 0.5161], ["O", 0.0644, 0.672, 0.1239], ["O", 0.8831, 0.2963, 0.1044], ["O", 0.4399, 0.0046, 0.4092], ["O", 0.0762, 0.1835, 0.0989], ["Si", 0.4103, 0.3096, 0.2552], ["Ta", 0.5953, 0.3867, 0.8587], ["O", 0.5435, 0.9805, 0.6002], ["O", 0.5275, 0.9081, 0.8062], ["O", 0.9189, 0.3492, 0.4522], ["O", 0.7225, 0.659, 0.5906], ["Si", 0.4866, 0.9133, 0.4934], ["O", 0.1334, 0.5734, 0.2985], ["Si", 0.6192, 0.4261, 0.3707], ["Si", 0.1691, 0.7344, 0.6674], ["Ta", 0.3399, 0.6801, 0.4783], ["Si", 0.5182, 0.6459, 0.8903], ["O", 0.9103, 0.7882, 0.5574], ["O", 0.0859, 0.1722, 0.5623], ["O", 0.19, 0.8324, 0.175], ["O", 0.7282, 0.3614, 0.3343], ["Si", 0.0907, 0.6677, 0.9916], ["O", 0.0553, 0.693, 0.7237], ["O", 0.6965, 0.0373, 0.7623], ["Ta", 0.1953, 0.4395, 0.3613], ["Ta", 0.4161, 0.2017, 0.9846], ["O", 0.0662, 0.3698, 0.2618]]}, "run_times": ["r²SCAN and HSE06 on the channel's crystal in our DFT code (8 atoms): 8 s on 16 vCPUs (Intel Xeon).", "melt, quench and vibrations of the glass with PET-MAD, 6 runs (104 atoms): 1,718 to 2,191 s each on 4 vCPUs (AMD EPYC).", "r²SCAN relaxation of the glass in our DFT code, 6 runs (104 atoms): 182 to 539 s each on 16 vCPUs (AMD EPYC, Intel Xeon).", "levels of the glass in our DFT code, once with HSE06 and twice with dielectric-dependent PBE0, 6 runs (104 atoms): 229 to 577 s each on 16 vCPUs (AMD EPYC, Intel Xeon).", "melt and quench of the insulator on the channel with PET-MAD, 10 runs (284 atoms): 776 to 1,643 s each on 16 vCPUs (AMD EPYC).", "r²SCAN relaxation of the stack in our DFT code, 10 runs (380 atoms): 164 to 353 s each on 16 vCPUs (AMD EPYC, Intel Xeon)."]}